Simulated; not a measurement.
{"formula": "TlInTe2", "space_group": "I4/mcm", "property": "the gap in a hybrid whose share of exact exchange follows the crystal's screening", "method": {"name": "a dielectric-dependent hybrid, starting from the crystal as relaxed in r²SCAN+rVV10", "program": "dft", "run_in": "DD-r²SCANH with spin–orbit coupling", "in_general": "DD-r²SCANH is r²SCAN with a share 1/ε∞ of exact exchange at every range. Elements beyond Ni bring spin–orbit coupling, except beside some lanthanides. Zero-point motion, narrowing wide gaps by up to 1 eV, is omitted. Allowing for both, over 39 solids (Riemelmoser et al., 2026, Nat. Commun. 17, 8323) its mean error was 0.1 eV for gaps under 4.5 eV and 0.4 above. HSE06 rivals it only below 2 eV. The DFT code gives the permittivity and the levels, and our own scripts find the band edges among them.", "caveats": ["This hybrid has no fitted number, but its authors chose r²SCAN as its base by agreement with measured band gaps, and this crystal may have been among those compared."]}, "values": {"band_gap_by_DD-r²SCANH_in_eV": 0.98, "excess_of_the_least_direct_gap_over_the_band_gap_by_DD-r²SCANH_in_eV": 0.08, "electronic_permittivity_by_r²SCAN": 11.22}, "structure": {"cell": {"a": 8.525, "c": 7.22}, "sites": [["Tl", "4a", 0, 0, 0.25], ["In", "4b", 0, 0.5, 0.25], ["Te", "8h", 0.1803, 0.6803, 0]], "relaxed_in": "r²SCAN+rVV10", "starting_structure": "a measured one from the Crystallography Open Database"}, "notes_on_the_results": {"notes": ["The DFT code calculated the crystal as relaxed in r²SCAN+rVV10, with no atom moved, in the dielectric-dependent hybrid DD-r²SCANH, which here is r²SCAN with 8.9% exact exchange at every range.", "That share is the inverse of the electronic permittivity, which by perturbation theory in r²SCAN is 11.2, the mean of the principal values 10.8, 10.8 and 12.1.", "Band gap in DD-r²SCANH, with spin–orbit coupling: 0.98 eV, indirect, from the zone-boundary point k = (1, 0, 0) to a point near k = (0.5, 0.5, 0.26). The least direct gap is 1.07 eV, at a point near k = (1, 0, 0.11). Without the coupling the band gap is 1.08 eV. The change that the coupling makes was found on a coarser k-mesh. Here k is in the reciprocal axes of the conventional cell."]}, "run_times": {"this_calculation": ["r²SCAN DFPT permittivity and Born charges with their ground state (8 atoms, 5×5×5 k-mesh, 6×6×6 k-mesh for the field's response in a reduced basis): 2.6 min on 16 vCPUs (Intel Xeon).", "r²SCAN-based global hybrid single point, 2 runs (8 atoms): 22 s (4×4×4 k-mesh) and 93 s (45 k-points) on 16 vCPUs (AMD EPYC).", "r²SCAN-based global hybrid single point with band energies, 2 runs (8 atoms): 48 s (4×4×4 k-mesh, bands at 4 k-points) and 3.5 min (45 k-points, bands at 5 k-points) on 16 vCPUs.", "r²SCAN+SOC single point with band energies (8 atoms, 45 k-points, with a search for the band edges over many further k-points): 97 s on 16 vCPUs (AMD EPYC).", "r²SCAN-based global hybrid+SOC single point with band energies (8 atoms, 45 k-points, bands at 3 k-points): 6.3 min on 32 vCPUs (AMD EPYC).", "Together these used 6.2 vCPU-hours."]}}